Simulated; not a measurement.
{"material": "amorphous SiO₂/largely crystalline HfO₂ with an oxide layer of 50% Po and 50% Ta", "family": "dipole layers between amorphous silica and largely crystalline hafnia", "design": {"dopant": "Po", "codopant": "Ta", "share": 50}, "added_cations_1e14_per_cm2": {"Po": 3.63, "Ta": 3.63}, "method": "Learned potentials made this structure. NEP89 quenched the two films, and PET-MAD relaxed them, and then, with every mass set to 25 u, melted the middle of the stack at 5000 K, held it at 3200 K for 4.5 ps, cooled it to 1400 K in 9 ps and then to 100 K, and relaxed it. r²SCAN at 500 eV (PAW, Γ point, dipole correction) then relaxed it for up to 12 steps, towards 0.12 eV/Å. Atoms tagged 0 stayed where the potentials put them, and those tagged 2 moved as one body. The undoped stacks' and crystalline oxides' values were calculated beforehand in the DFT code, with the same PAW files. A threshold shift is the vacuum step of a blank, which is the same stack with a layer of HfO₂, less this stack's.", "check_against_measurements": "This method missed its check: for six elements, differences between mean shifts were 0.32 V off, where 0.25 was allowed and predicting no change gives 0.44. That supports a large change's direction, and not its size. The other quantities are unchecked. No measured shift was compared for Po.", "limits": "There is no silicon channel, gate metal or fixed charge, and the layer was put at the interface by hand. The potentials have no explicit long-range electrostatics. PET-MAD's energies favour large dipoles more than r²SCAN's do, so it probably exaggerates differences between layers. The slab's free faces can set its gap. The melt's height is fixed by an assumed volume for each oxide, which the added thickness mostly repeats.", "note": "This is one small glass. Its step scatters from glass to glass by 0.6 to 1.2 V, depending on the layer, so only the mean of many is a prediction. A state's shares are as the DFT code divides it among the atoms, and another division would give other shares.", "zero_of_the_shifts": "The blank only adds HfO₂ to HfO₂, which should shift nothing, yet its vacuum step lies 0.26 ± 0.05 V from that of the stack with no layer, for an unknown cause. So the zero of these shifts is unsure by about that much, and those from the blank were mostly more negative than the measured ones.", "threshold_shift_of_all_cells_V": {"mean": -0.796, "standard_error": 0.076, "cells": 125, "mean_from_the_stack_with_no_layer": -0.512}, "r2SCAN": {"vacuum_step_hafnia_less_silica_eV": -0.819, "slab_gap_eV": 2.839, "highest_filled_state_shares": {"O": 0.96, "Si": 0.0, "Hf": 0.04, "Po": 0.0, "Ta": 0.0}, "lowest_empty_state_shares": {"O": 0.45, "Si": 0.01, "Hf": 0.03, "Po": 0.48, "Ta": 0.03}, "threshold_shift_V": -0.097, "largest_force_left_eV_per_angstrom": 0.038, "dopants": {"Po": {"effective_coordination_number": 3.61, "oxygen_bond_angstrom": 2.098, "share_of_its_oxygens_on_Si": 0.43, "share_of_its_oxygens_on_Hf": 0.36}, "Ta": {"effective_coordination_number": 5.31, "oxygen_bond_angstrom": 1.949, "share_of_its_oxygens_on_Si": 0.24, "share_of_its_oxygens_on_Hf": 0.29}}, "Si_O_Si_bridges": 42, "oxygens_on_one_Si": 12, "O_O_bonds": 0}, "structure_from_the_learned_potentials": {"cell_angstrom": [10.5, 10.5, 30.0], "elements": "O O O O O O O O O O Si O O Si O Si O Si Si Si O O Si O Si Si O O O O O O O O O Si Si Si Si O O O O Si Si Si Si O O O O O O Si O Si Si Si O Si Si O O O Si O O O O O O O O O Hf O O Hf O O O O Hf Hf O Hf Hf O O O O O O O Hf Hf Hf O O O Hf O O O O Hf O O O O O Hf Hf O O O O Hf O O O Hf Hf O O Hf Hf O O O Hf O Hf O O Hf Hf O Hf O Hf O O O O O O O O O O O O Po O O O Po O Po Ta Ta O O O O Po Ta O Ta", "tags": "11111101011001100110110011000111111010000000110010101101010001010100000021221212222211112112111112211221111222121222221121212211222221111121221111111111111111111111111111", "positions_angstrom": [[4.155, 9.015, 12.438], [6.156, 6.084, 17.588], [8.592, 9.829, 10.488], [0.579, 10.402, 10.902], [3.359, 6.432, 12.74], [0.836, 2.297, 11.638], [4.453, 9.65, 6.896], [10.062, 5.727, 17.418], [8.537, 1.467, 6.448], [9.153, 6.52, 11.166], [3.614, 5.204, 11.746], [7.376, 3.233, 5.135], [0.946, 4.693, 7.137], [6.814, 6.113, 16.163], [5.462, 0.088, 10.626], [6.876, 3.673, 9.058], [5.668, 2.308, 6.66], [8.924, 4.575, 17.456], [1.147, 3.459, 10.582], [7.638, 4.477, 6.176], [10.245, 4.243, 10.559], [6.956, 2.116, 9.591], [7.037, 1.801, 5.92], [3.736, 7.984, 8.956], [0.397, 0.865, 12.219], [10.001, 10.129, 9.704], [4.227, 7.091, 6.549], [0.634, 2.072, 6.728], [2.06, 8.692, 7.03], [9.003, 8.508, 12.808], [7.62, 4.61, 10.152], [4.264, 5.836, 10.427], [9.303, 0.627, 12.644], [1.336, 0.684, 13.533], [1.686, 8.166, 13.469], [10.15, 5.696, 7.16], [8.743, 6.897, 12.698], [1.544, 3.213, 7.466], [5.978, 0.838, 9.307], [6.539, 0.26, 5.543], [0.088, 8.867, 8.862], [5.784, 6.479, 8.525], [7.687, 3.846, 7.674], [4.573, 2.698, 7.786], [5.53, 9.325, 11.621], [4.889, 7.106, 9.701], [0.469, 8.68, 7.28], [9.09, 5.178, 6.035], [5.785, 8.001, 10.704], [5.279, 3.87, 8.7], [3.172, 7.068, 17.465], [10.352, 9.984, 6.504], [2.328, 4.365, 11.236], [8.409, 9.843, 12.122], [9.738, 0.863, 8.635], [3.317, 7.932, 13.356], [5.798, 6.813, 6.918], [9.124, 5.298, 10.136], [4.536, 1.378, 8.742], [9.944, 0.983, 7.034], [3.575, 8.362, 7.366], [9.83, 6.416, 13.807], [6.461, 5.6, 6.089], [4.661, 4.182, 12.488], [6.073, 9.755, 6.76], [1.747, 8.682, 15.954], [9.519, 5.755, 8.654], [6.605, 8.215, 6.608], [3.15, 3.108, 7.125], [6.627, 10.364, 8.175], [1.504, 2.949, 9.054], [10.481, 7.232, 6.763], [4.637, 1.253, 23.048], [2.716, 7.934, 20.736], [1.135, 7.974, 24.437], [1.132, 9.228, 22.854], [7.296, 9.771, 18.891], [6.383, 5.39, 23.337], [8.3, 4.739, 18.983], [1.137, 6.503, 23.05], [6.383, 4.015, 24.807], [8.131, 9.23, 22.854], [9.884, 5.392, 23.337], [4.636, 2.723, 24.439], [0.974, 0.176, 19.296], [1.28, 3.823, 20.688], [10.086, 1.662, 18.776], [9.84, 5.107, 21.144], [8.134, 6.506, 23.047], [5.468, 9.046, 16.977], [2.94, 5.122, 21.245], [1.137, 3.977, 22.857], [6.516, 5.068, 21.123], [6.481, 10.396, 21.198], [3.077, 6.465, 19.398], [0.969, 9.171, 20.755], [2.904, 1.063, 19.458], [2.886, 1.575, 24.865], [2.884, 4.016, 24.816], [4.61, 10.431, 19.428], [8.187, 3.554, 20.741], [9.88, 1.577, 24.864], [2.886, 6.827, 24.865], [7.29, 6.29, 12.999], [10.081, 2.64, 20.637], [6.357, 6.404, 19.563], [1.284, 5.381, 19.341], [6.384, 9.267, 24.813], [8.135, 1.258, 23.039], [4.634, 6.505, 23.046], [2.786, 10.413, 21.19], [9.882, 0.14, 23.338], [4.618, 3.705, 20.739], [6.383, 6.824, 24.864], [9.884, 6.826, 24.863], [4.64, 9.23, 22.852], [4.631, 3.978, 22.856], [2.884, 0.141, 23.337], [8.167, 7.358, 19.272], [2.905, 2.555, 20.936], [1.133, 1.253, 23.054], [4.649, 8.994, 20.791], [4.636, 7.974, 24.437], [9.742, 10.311, 21.201], [2.885, 9.268, 24.806], [8.134, 2.724, 24.433], [6.298, 1.097, 19.445], [4.595, 2.377, 19.006], [8.134, 3.982, 22.851], [6.389, 1.574, 24.862], [8.133, 7.975, 24.438], [9.883, 4.018, 24.809], [6.387, 0.138, 23.337], [1.008, 0.785, 16.519], [2.69, 9.811, 17.882], [9.947, 6.436, 19.55], [8.111, 8.953, 20.731], [6.35, 2.579, 20.913], [1.134, 2.726, 24.442], [6.83, 9.742, 12.525], [2.885, 5.388, 23.342], [9.879, 9.268, 24.81], [9.938, 7.808, 21.044], [8.14, 2.04, 19.253], [7.894, 4.807, 16.23], [4.582, 5.086, 19.315], [0.636, 8.102, 18.834], [9.516, 10.428, 17.771], [1.464, 5.95, 15.43], [7.472, 7.546, 15.856], [1.165, 3.13, 15.067], [5.912, 2.705, 14.756], [6.433, 7.854, 21.126], [7.445, 9.506, 16.807], [3.338, 2.656, 16.221], [3.49, 0.075, 15.42], [4.791, 7.629, 19.358], [6.438, 4.323, 13.498], [1.478, 2.65, 18.836], [1.39, 4.258, 16.688], [3.675, 8.673, 16.577], [2.154, 1.286, 15.183], [5.76, 5.47, 15.048], [9.962, 8.468, 16.101], [3.982, 7.934, 14.818], [6.288, 1.25, 17.26], [5.332, 2.967, 16.711], [0.567, 7.448, 14.86], [9.809, 3.203, 17.317], [0.692, 9.463, 17.423]]}, "structure_after_r2SCAN": {"cell_angstrom": [10.5, 10.5, 30.0], "elements": "O O O O O O O O O O Si O O Si O Si O Si Si Si O O Si O Si Si O O O O O O O O O Si Si Si Si O O O O Si Si Si Si O O O O O O Si O Si Si Si O Si Si O O O Si O O O O O O O O O Hf O O Hf O O O O Hf Hf O Hf Hf O O O O O O O Hf Hf Hf O O O Hf O O O O Hf O O O O O Hf Hf O O O O Hf O O O Hf Hf O O Hf Hf O O O Hf O Hf O O Hf Hf O Hf O Hf O O O O O O O O O O O O Po O O O Po O Po Ta Ta O O O O Po Ta O Ta", "tags": "11111101011001100110110011000111111010000000110010101101010001010100000021221212222211112112111112211221111222121222221121212211222221111121221111111111111111111111111111", "positions_angstrom": [[4.14, 8.995, 12.4], [6.194, 5.892, 17.445], [8.599, 9.795, 10.488], [0.588, 10.377, 10.876], [3.369, 6.377, 12.661], [0.792, 2.262, 11.633], [4.453, 9.65, 6.896], [10.095, 5.551, 17.245], [8.537, 1.467, 6.448], [9.16, 6.52, 11.127], [3.615, 5.144, 11.68], [7.376, 3.233, 5.135], [0.946, 4.693, 7.137], [6.837, 5.941, 16.017], [5.476, 0.068, 10.62], [6.876, 3.673, 9.058], [5.668, 2.308, 6.66], [8.946, 4.403, 17.285], [1.119, 3.425, 10.581], [7.638, 4.477, 6.176], [10.218, 4.21, 10.559], [6.959, 2.113, 9.59], [7.037, 1.801, 5.92], [3.736, 7.984, 8.956], [0.415, 0.811, 12.206], [9.997, 10.123, 9.694], [4.227, 7.091, 6.549], [0.634, 2.072, 6.728], [2.06, 8.692, 7.03], [8.983, 8.436, 12.817], [7.615, 4.604, 10.156], [4.217, 5.798, 10.352], [9.336, 0.534, 12.664], [1.398, 0.585, 13.467], [1.684, 8.096, 13.379], [10.15, 5.696, 7.16], [8.726, 6.825, 12.664], [1.544, 3.213, 7.466], [5.978, 0.838, 9.307], [6.539, 0.26, 5.543], [0.088, 8.867, 8.862], [5.784, 6.479, 8.525], [7.687, 3.846, 7.674], [4.573, 2.698, 7.786], [5.529, 9.296, 11.606], [4.872, 7.086, 9.692], [0.469, 8.68, 7.28], [9.09, 5.178, 6.035], [5.777, 7.96, 10.709], [5.279, 3.87, 8.7], [3.218, 6.843, 17.334], [10.352, 9.984, 6.504], [2.308, 4.312, 11.234], [8.419, 9.779, 12.12], [9.738, 0.863, 8.635], [3.315, 7.869, 13.276], [5.798, 6.813, 6.918], [9.121, 5.282, 10.123], [4.536, 1.378, 8.742], [9.944, 0.983, 7.034], [3.575, 8.362, 7.366], [9.816, 6.284, 13.736], [6.461, 5.6, 6.089], [4.692, 4.133, 12.385], [6.073, 9.755, 6.76], [1.776, 8.476, 15.895], [9.519, 5.755, 8.654], [6.605, 8.215, 6.608], [3.15, 3.108, 7.125], [6.627, 10.364, 8.175], [1.504, 2.949, 9.054], [10.481, 7.232, 6.763], [4.694, 1.007, 22.887], [2.762, 7.717, 20.571], [1.192, 7.728, 24.277], [1.189, 8.982, 22.694], [7.359, 9.536, 18.73], [6.44, 5.143, 23.176], [8.311, 4.534, 18.804], [1.194, 6.256, 22.889], [6.44, 3.769, 24.647], [8.188, 8.984, 22.694], [9.941, 5.145, 23.177], [4.693, 2.476, 24.278], [1.007, 0.011, 19.152], [1.337, 3.606, 20.523], [10.139, 1.497, 18.588], [9.882, 4.879, 20.969], [8.191, 6.259, 22.886], [5.526, 8.844, 16.835], [2.998, 4.894, 21.07], [1.194, 3.731, 22.697], [6.583, 4.827, 20.963], [6.546, 10.161, 21.028], [3.152, 6.234, 19.275], [1.031, 8.971, 20.604], [2.968, 0.85, 19.291], [2.943, 1.329, 24.704], [2.941, 3.77, 24.655], [4.674, 10.22, 19.284], [8.234, 3.332, 20.585], [9.936, 1.33, 24.704], [2.943, 6.58, 24.704], [7.281, 6.191, 12.92], [10.139, 2.433, 20.452], [6.429, 6.181, 19.424], [1.332, 5.185, 19.166], [6.441, 9.02, 24.652], [8.192, 1.012, 22.878], [4.691, 6.259, 22.885], [2.838, 10.188, 21.014], [9.939, -0.106, 23.177], [4.678, 3.466, 20.588], [6.44, 6.578, 24.704], [9.941, 6.58, 24.703], [4.697, 8.983, 22.692], [4.688, 3.731, 22.696], [2.941, -0.106, 23.177], [8.234, 7.152, 19.103], [2.951, 2.332, 20.774], [1.19, 1.007, 22.894], [4.708, 8.773, 20.636], [4.693, 7.728, 24.276], [9.788, 10.079, 21.03], [2.942, 9.021, 24.646], [8.191, 2.478, 24.273], [6.363, 0.879, 19.293], [4.668, 2.161, 18.853], [8.191, 3.736, 22.691], [6.446, 1.327, 24.701], [8.19, 7.728, 24.278], [9.94, 3.772, 24.648], [6.444, -0.109, 23.176], [1.072, 0.66, 16.455], [2.739, 9.62, 17.791], [10.006, 6.237, 19.411], [8.174, 8.725, 20.586], [6.409, 2.338, 20.77], [1.191, 2.48, 24.281], [6.834, 9.704, 12.511], [2.942, 5.142, 23.181], [9.936, 9.021, 24.649], [10.014, 7.575, 20.901], [8.189, 1.847, 19.076], [7.92, 4.63, 16.052], [4.654, 4.852, 19.164], [0.656, 7.937, 18.682], [9.53, 10.278, 17.611], [1.47, 5.816, 15.3], [7.529, 7.363, 15.735], [1.227, 3.003, 15.002], [5.958, 2.576, 14.612], [6.501, 7.616, 20.967], [7.508, 9.289, 16.676], [3.444, 2.509, 16.112], [3.51, -0.092, 15.37], [4.848, 7.4, 19.219], [6.452, 4.224, 13.379], [1.543, 2.493, 18.649], [1.407, 4.16, 16.593], [3.719, 8.479, 16.499], [2.226, 1.171, 15.124], [5.758, 5.334, 14.916], [9.969, 8.378, 15.976], [4.009, 7.806, 14.718], [6.357, 1.046, 17.09], [5.426, 2.764, 16.571], [0.578, 7.326, 14.75], [9.848, 3.048, 17.149], [0.715, 9.313, 17.314]]}, "run_times": ["melt and quench of 2 cells with the learned potential PET-MAD, 64 runs (170 atoms): 2,126 to 9,686 s each on 4 vCPUs (AMD EPYC, Intel Xeon).", "r²SCAN relaxation, 126 runs (170 atoms): 477 to 2,727 s each on 16 vCPUs (AMD EPYC, Intel Xeon).", "HSE06 single point, 4 runs (170 atoms): 732 to 1,342 s each on 16 vCPUs (AMD EPYC, Intel Xeon)."]}